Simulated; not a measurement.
{"formula": "CaEu(CN2)Br2", "space_group": "Cm", "property": "band gap and magnetic moments under pressure", "method": {"name": "r²SCAN, from cells of slightly less and more volume with the shape and atoms relaxed, at 0 K", "program": "dft", "known_error": "In our tests of r²SCAN on nine mostly stiff crystals without moments, the gap's dE/d ln V was on average 1.0 eV from the measured one and its dE/dP 7 meV per GPa, though a soft crystal's error per GPa can be many times that, and those tests say nothing of a magnet's slopes."}, "notes": ["The remaining notes are on the crystal's structure and ground state.", "r²SCAN can make the volume of a compound of divalent Eu 5% too small.", "r²SCAN puts europium's filled 4f states too high, so the real gap may be much wider than r²SCAN's.", "r²SCAN can choose the wrong magnetic order, or give one to a crystal that really has none."], "caution": "The crystal's structure or ground state is in some doubt; see the notes after the results.", "structure": {"cell": {"a": 9.731, "b": 4.164, "c": 7.41, "beta": 97.51}, "sites": [["Ca", "2a", 0, 0, 0], ["Eu", "2a", 0.3673, 0, 0.5746], ["C", "2a", 0.686, 0, 0.7989], ["N", "2a", 0.5696, 0, 0.8469], ["N", "2a", 0.8025, 0, 0.7514], ["Br", "2a", 0.0585, 0, 0.434], ["Br", "2a", 0.3134, 0, 0.1347]], "relaxed_in": "r²SCAN", "starting_structure": "a calculated one from the Open Quantum Materials Database"}, "values": {"gap_slope_with_pressure_meV_per_GPa": -42.8, "gap_slope_with_log_volume_eV": 1.72, "least_direct_gap_slope_with_log_volume_eV": 1.64, "log_moment_slope_with_log_volume": 0.0, "hydrostatic_bulk_modulus_GPa": 40.2}, "ground_state": {"method": "r²SCAN", "program": "dft", "energy_above_hull_meV_per_atom": 14, "band_gap_eV": 1.33, "magnetic_order": "ferromagnetic", "kind_of_order_is_decided_in_this_method": false}, "notes_on_the_results": {"notes": ["With 2% less and more volume (steps of 0.02 in ln V), and the shape and atoms relaxed, in the same magnetic order, the pressure changes by +0.86 and −0.75 GPa, which is a bulk modulus of 40.2 GPa. Each 1% of volume changes a by 0.05%, b by 0.36% and c by 0.58%, and the angles too.", "The r²SCAN gap changes by −36 meV when squeezed and by +33 meV when stretched, so dE/d ln V is 1.72 eV and dE/dP is −42.8 meV per GPa.", "The least direct gap changes by −33 meV when squeezed and by +33 meV when stretched, so its dE/d ln V is 1.64 eV and its dE/dP is −40.7 meV per GPa.", "The integral of the spin density's size, which is 1.02 μB per atom, changes by 0.00% when squeezed and by −0.01% when stretched, so d ln m/d ln V is 0.00. The net moment doesn't change.", "The remaining notes are on the crystal's structure and ground state.", "The magnetic order is undecided, since the lowest states are too close to rank with confidence.", "The gap depends on the order: in r²SCAN and on the same k-points, another state, with opposed spins and no net moment, has a gap that is 0.08 eV wider."]}, "run_times": {"this_property": ["r²SCAN relaxation in a fixed cell, 9 runs (7 atoms, 240 k-points, spin-polarised): from 8 s (1 step) to 29 s (3 steps) on 16 vCPUs, summing to 2.6 min.", "r²SCAN single point with band energies, 3 runs (7 atoms, 240 k-points, spin-polarised): from 8 s (bands at 43 k-points) to 17 s (bands at 52 k-points) on 16 vCPUs, summing to 34 s.", "Together these used 50 vCPU-minutes."]}}